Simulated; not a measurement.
{"formula": "Ta2BeP", "space_group": "P2_1/m", "property": "plasma frequency and Fermi velocity", "method": {"name": "r²SCAN", "program": "The DFT code and BoltzTraP2 26.3.1", "known_error": "In our tests on 28 metals, its plasma frequencies missed the measured ones by 13% in the median and were mostly too high, most of all in the magnets Fe and FeSn, at 1.7 and 2.6 times the measured."}, "notes": ["BoltzTraP2 interpolated the bands from 1359 irreducible k-points. The sums over the Fermi surface are at 300 K, without spin–orbit coupling. The plasma frequency is Drude's, unscreened. All electrons are taken to have one mean free path λ, which isn't calculated. Correlations that make electrons heavier are left out."], "structure": {"cell": {"a": 4.853, "b": 3.441, "c": 6.833, "beta": 110.44}, "sites": [["Ta", "2e", 0.2029, 0.25, 0.4295], ["Ta", "2e", 0.2068, 0.25, 0.9245], ["Be", "2e", 0.6459, 0.25, 0.2857], ["P", "2e", 0.6367, 0.25, 0.7831]], "relaxed_in": "r²SCAN", "starting_structure": "a calculated one from the Alexandria database"}, "values": {"plasma_frequency_eV": 4.95, "rms_fermi_velocity_1e5_m_per_s": 5.41, "resistivity_times_mean_free_path_1e-16_ohm_m2": 12.2, "lowest_plasma_frequency_eV": 3.99, "highest_plasma_frequency_eV": 5.43, "resistivity_times_mean_free_path_along_best_axis_1e-16_ohm_m2": 10.6, "resistivity_times_mean_free_path_along_worst_axis_1e-16_ohm_m2": 17.8}, "ground_state": {"method": "r²SCAN", "program": "dft", "energy_above_hull_meV_per_atom": 0, "magnetic_order": "none"}, "notes_on_the_results": {"notes": ["The plasma frequency is 5.43 eV at 3° from the normal to the bc plane, 5.30 along b and 3.99 at 3° from c, with a root mean square of 4.95. On their own k-mesh, these sums have 0.43 states per eV and atom at the Fermi level.", "The resistivity times λ is 17.8 × 10⁻¹⁶ Ω m² at 4° from c and 10.6 across that direction, with a harmonic mean of 12.2."]}, "run_times": {"this_property": ["r²SCAN single point with band energies, 5 runs (8 atoms, 420 k-points): from 5 s (bands at 200 k-points) to 13 s (bands at 527 k-points) on 16 vCPUs, summing to 41 s.", "BoltzTraP2, band interpolation and Boltzmann transport, 3 runs (8 atoms, 5 bands): from 6 s (200 irreducible k-points) to 11 s (1,359 irreducible k-points) on 4 vCPUs (AMD EPYC), summing to 23 s.", "Together these used 12 vCPU-minutes."]}}